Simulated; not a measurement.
{"formula": "Pb2(SO4)F2", "space_group": "C2/c", "property": "quasiparticle band gap", "method": {"name": "G₀W₀ from r²SCAN, without phonons or spin–orbit coupling, but for the values that name the coupling", "program": "dft", "known_error": "In our tests on nine simple compounds of Tl, Pb or Bi, G₀W₀ from r²SCAN was 0.3 eV too wide on average with spin–orbit coupling."}, "notes": ["For the gap with spin–orbit coupling, each band edge is moved as the coupling moves it in r²SCAN.", "Excitons absorb light below this gap: by some tens of meV in a covalent semiconductor, by up to several tenths of an eV in an oxide, and by 1 to 4 eV where molecular ions or separate groups, such as NO₂⁻ or VO₄³⁻, hold them.", "The DFT code gives the quasiparticle levels, and our own scripts extrapolate them in plane waves and k-points and interpolate them onto a denser mesh of k-points.", "Coordinates of k are in the reciprocal axes of the conventional cell."], "structure": {"cell": {"a": 14.317, "b": 4.434, "c": 8.643, "beta": 107.91}, "sites": [["Pb", "8f", 0.155, -0.0118, 0.0765], ["S", "4e", 0, 0.5463, 0.25], ["O", "8f", -0.0054, 0.2562, 0.6077], ["O", "8f", 0.0899, 0.3609, 0.2874], ["F", "8f", 0.2471, 0.4677, 0.1209]], "relaxed_in": "r²SCAN", "starting_structure": "a measured one from the Crystallography Open Database"}, "values": {"band_gap_eV": 6.2, "gap_type": "indirect, but nearly direct", "valence_top_at": "zone-boundary point k = (0.5, 0.5, 0)", "conduction_bottom_at": "near k = (0.36, 0.36, 0.31)", "least_direct_gap_eV": 6.29, "least_direct_gap_at": "zone-boundary point k = (0.5, 0.5, 0)", "numerical_error_eV": 0.12, "quasiparticle_weight_at_valence_top": 0.8, "quasiparticle_weight_at_conduction_bottom": 0.85, "gap_between_the_same_states_in_r²SCAN_eV": 4.25, "gap_between_the_same_states_with_bare_exchange_eV": 12.1, "band_gap_with_spin_orbit_eV": 5.67, "gap_type_with_spin_orbit": "indirect", "least_direct_gap_with_spin_orbit_eV": 5.8}, "ground_state": {"method": "r²SCAN", "program": "dft", "energy_above_hull_meV_per_atom": 0, "band_gap_eV": 4.25, "band_gap_with_spin_orbit_eV": 3.73, "magnetic_order": "none"}, "notes_on_the_results": {"notes": ["On 30 k-points, with the screening and the empty bands cut off at 100 eV, G₀W₀'s gap is an unconverged 5.60 eV. Extrapolating the mesh, from 12 and 30 points, changes that by −0.01 eV. Extrapolating the basis, by runs with harder PAW files and cutoffs of up to 260 eV on a coarser mesh, and by a remainder that is fitted to higher cutoffs in small cells, changes it by +0.61 eV. An edge lies between the mesh's points, where the correction is interpolated. The numerical error is about ±0.12 eV, mostly from the basis."]}, "run_times": {"this_property": ["G₀W₀@r²SCAN quasiparticle energies with their ground state, 3 runs (18 atoms): from 22 s (4 k-points, 665 bands, 100 eV screening cutoff) to 52 s (12 k-points, 665 bands, 100 eV screening cutoff) on 4 vCPUs (Intel Xeon), summing to 2.0 min.", "G₀W₀@r²SCAN quasiparticle energies with their ground state, 2 runs (18 atoms): 33 s (4 k-points, 1,344 bands, 165 eV screening cutoff) and 41 s (30 k-points, 665 bands, 100 eV screening cutoff) on 16 vCPUs (Intel Xeon).", "G₀W₀@r²SCAN quasiparticle energies with their ground state (18 atoms, 4 k-points, 2,573 bands, 260 eV screening cutoff): 47 s on 60 vCPUs (Intel Xeon).", "r²SCAN single point with band energies, 2 runs (18 atoms, 36 k-points): 10 s (bands at 2 k-points) and 12 s (bands at 11 k-points) on 4 vCPUs (Intel Xeon).", "r²SCAN+SOC single point with band energies (18 atoms, 36 k-points, with a search for the band edges over many further k-points): 27 s on 16 vCPUs (Intel Xeon).", "Together these used 84 vCPU-minutes."]}}